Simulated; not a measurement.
{"formula": "C15H14N2O2", "space_group": "Pc", "property": "electric field gradients and quadrupole couplings", "method": {"name": "r²SCAN+rVV10", "program": "dft", "known_error": "In our tests on 74 crystals, 83 quadrupole couplings of various elements lay typically 10% from the measured ones, and within 25% four times in five, though small ones can be far off."}, "notes": ["The gradients are for atoms at rest. Vzz is the tensor's principal value of largest size. A coupling is the size of eQVzz/h, for the isotope's tabulated quadrupole moment Q (Stone, IAEA, INDC(NDS)-0833, 2021). A site's number counts its element's sites in the structure's order.", "Our tests had no ²H, and no ¹⁴N in a molecule. Where water or a CH₃, NH₃ or NH₄ group turns, a measured coupling is an average, and can be far smaller.", "The remaining notes are on the crystal's structure and ground state.", "In a crystal of molecules, the gap in r²SCAN+rVV10 was typically 35 to 45% narrower than by G₀W₀ in our tests."], "caution": "Some of these results are doubtful; see the notes after them.", "values": {"sites": {"C1": {"Vzz_1e21_V_per_m2": 1.62, "asymmetry": 0.43}, "C2": {"Vzz_1e21_V_per_m2": -2.17, "asymmetry": 0.84}, "C3": {"Vzz_1e21_V_per_m2": 3.46, "asymmetry": 0.09}, "C4": {"Vzz_1e21_V_per_m2": 3.84, "asymmetry": 0.17}, "C5": {"Vzz_1e21_V_per_m2": 2.33, "asymmetry": 0.33}, "C6": {"Vzz_1e21_V_per_m2": -3.45, "asymmetry": 0.55}, "C7": {"Vzz_1e21_V_per_m2": 1.6, "asymmetry": 0.25}, "C8": {"Vzz_1e21_V_per_m2": 0.87, "asymmetry": 0.29}, "C9": {"Vzz_1e21_V_per_m2": 5.27, "asymmetry": 0.32}, "C10": {"Vzz_1e21_V_per_m2": 0.74, "asymmetry": 0.94}, "C11": {"Vzz_1e21_V_per_m2": 3.14, "asymmetry": 0.57}, "C12": {"Vzz_1e21_V_per_m2": 3.46, "asymmetry": 0.13}, "C13": {"Vzz_1e21_V_per_m2": 2.33, "asymmetry": 0.32}, "C14": {"Vzz_1e21_V_per_m2": 2.39, "asymmetry": 0.24}, "C15": {"Vzz_1e21_V_per_m2": 4.21, "asymmetry": 0.31}, "H1": {"Vzz_1e21_V_per_m2": 2.82, "asymmetry": 0.04, "isotope": "2H", "quadrupole_coupling_size_MHz": 0.195, "highest_NQR_line_MHz": 0.148}, "H2": {"Vzz_1e21_V_per_m2": 2.81, "asymmetry": 0.04, "isotope": "2H", "quadrupole_coupling_size_MHz": 0.194, "highest_NQR_line_MHz": 0.147}, "H3": {"Vzz_1e21_V_per_m2": 1.72, "asymmetry": 0.33, "isotope": "2H", "quadrupole_coupling_size_MHz": 0.119, "highest_NQR_line_MHz": 0.099}, "H4": {"Vzz_1e21_V_per_m2": 2.88, "asymmetry": 0.07, "isotope": "2H", "quadrupole_coupling_size_MHz": 0.199, "highest_NQR_line_MHz": 0.153}, "H5": {"Vzz_1e21_V_per_m2": 2.61, "asymmetry": 0.03, "isotope": "2H", "quadrupole_coupling_size_MHz": 0.181, "highest_NQR_line_MHz": 0.137}, "H6": {"Vzz_1e21_V_per_m2": 2.84, "asymmetry": 0.04, "isotope": "2H", "quadrupole_coupling_size_MHz": 0.196, "highest_NQR_line_MHz": 0.149}, "H7": {"Vzz_1e21_V_per_m2": 2.48, "asymmetry": 0.03, "isotope": "2H", "quadrupole_coupling_size_MHz": 0.171, "highest_NQR_line_MHz": 0.129}, "H8": {"Vzz_1e21_V_per_m2": 2.75, "asymmetry": 0.03, "isotope": "2H", "quadrupole_coupling_size_MHz": 0.19, "highest_NQR_line_MHz": 0.144}, "H9": {"Vzz_1e21_V_per_m2": 2.78, "asymmetry": 0.03, "isotope": "2H", "quadrupole_coupling_size_MHz": 0.192, "highest_NQR_line_MHz": 0.145}, "H10": {"Vzz_1e21_V_per_m2": 2.75, "asymmetry": 0.07, "isotope": "2H", "quadrupole_coupling_size_MHz": 0.19, "highest_NQR_line_MHz": 0.146}, "H11": {"Vzz_1e21_V_per_m2": 2.8, "asymmetry": 0.06, "isotope": "2H", "quadrupole_coupling_size_MHz": 0.194, "highest_NQR_line_MHz": 0.148}, "H12": {"Vzz_1e21_V_per_m2": 2.81, "asymmetry": 0.04, "isotope": "2H", "quadrupole_coupling_size_MHz": 0.194, "highest_NQR_line_MHz": 0.147}, "H13": {"Vzz_1e21_V_per_m2": 2.56, "asymmetry": 0.04, "isotope": "2H", "quadrupole_coupling_size_MHz": 0.177, "highest_NQR_line_MHz": 0.135}, "H14": {"Vzz_1e21_V_per_m2": 2.89, "asymmetry": 0.07, "isotope": "2H", "quadrupole_coupling_size_MHz": 0.2, "highest_NQR_line_MHz": 0.154}, "O1": {"Vzz_1e21_V_per_m2": 13.0, "asymmetry": 0.25, "isotope": "17O", "quadrupole_coupling_size_MHz": 8.07, "highest_NQR_line_MHz": 2.39}, "O2": {"Vzz_1e21_V_per_m2": -17.9, "asymmetry": 0.27, "isotope": "17O", "quadrupole_coupling_size_MHz": 11.1, "highest_NQR_line_MHz": 3.27}, "N1": {"Vzz_1e21_V_per_m2": -7.44, "asymmetry": 0.05, "Vzz_axis": "at 55° to its shortest bond (to C)", "isotope": "14N", "quadrupole_coupling_size_MHz": 3.68, "highest_NQR_line_MHz": 2.81}, "N2": {"Vzz_1e21_V_per_m2": -9.28, "asymmetry": 0.16, "Vzz_axis": "at 58° to its shortest bond (to C)", "isotope": "14N", "quadrupole_coupling_size_MHz": 4.59, "highest_NQR_line_MHz": 3.63}}}, "structure": {"cell": {"a": 7.473, "b": 4.426, "c": 19.538, "beta": 110.92}, "sites": [["C", "2a", 0, 0.0014, 0], ["C", "2a", 0.0419, 0.4342, 0.1417], ["C", "2a", 0.0866, 0.4333, 0.9131], ["C", "2a", 0.164, 0.0938, 0.2441], ["C", "2a", 0.1966, 0.3074, 0.1976], ["C", "2a", 0.1946, 0.0827, 0.0151], ["C", "2a", 0.2365, 0.3019, 0.9706], ["C", "2a", 0.3258, -0.0452, 0.3049], ["C", "2a", 0.4339, 0.3979, 0.9857], ["C", "2a", 0.7383, 0.51, 0.8369], ["C", "2a", 0.8289, 0.1508, 0.1733], ["C", "2a", 0.8557, 0.1423, 0.9424], ["C", "2a", 0.8956, 0.3585, 0.8979], ["C", "2a", 0.9738, 0.0162, 0.2311], ["C", "2a", 0.9504, 0.2206, 0.544], ["H", "2a", 0.1237, 0.3945, 0.3808], ["H", "2a", 0.2933, 0.2768, 0.8156], ["H", "2a", 0.2668, 0.1929, 0.5936], ["H", "2a", 0.3409, 0.3756, 0.2037], ["H", "2a", 0.3556, 0.0834, 0.3557], ["H", "2a", 0.4564, -0.0447, 0.2921], ["H", "2a", 0.5446, 0.2932, 0.0332], ["H", "2a", 0.6139, 0.4518, 0.3526], ["H", "2a", 0.6915, 0.3731, 0.7869], ["H", "2a", 0.68, 0.0871, 0.161], ["H", "2a", 0.7083, 0.0789, 0.9329], ["H", "2a", 0.7867, 0.2737, 0.3232], ["H", "2a", 0.7994, 0.2769, 0.5307], ["H", "2a", 0.94, 0.1535, 0.7647], ["O", "2a", 0.3342, 0.0427, 0.5703], ["O", "2a", 0.4799, 0.4143, 0.449], ["N", "2a", 0.0845, 0.35, 0.5975], ["N", "2a", 0.86, 0.3569, 0.1291]], "relaxed_in": "r²SCAN+rVV10", "starting_structure": "a measured one from the Crystallography Open Database"}, "ground_state": {"method": "r²SCAN+rVV10", "program": "dft", "energy_above_hull_meV_per_atom": 197, "magnetic_order": "none"}, "notes_on_the_results": {"notes": ["By Löwdin's projections, N1's p orbital along the axis of Vzz holds 1.53 electrons, and the two across it 1.20 each on average; N2's p orbital along the axis of Vzz holds 1.61 electrons, and the two across it 1.16 each on average. These counts move charge from anions to cations, so they compare only between sites with like neighbours, and to about 0.03 electron. In our tests such counts followed large changes of a gradient, but not always those of about 10%.", "Where the asymmetry is near 1, Vzz's sign and axis say little.", "The remaining notes are on the crystal's structure and ground state.", "Its volume ends 8% smaller than in the measured structure from which it began. The calculation leaves out thermal and zero-point expansion."]}, "run_times": {"this_property": ["r²SCAN+rVV10 single point with electric field gradients (66 atoms, 60 k-points): 47 s on 16 vCPUs (Intel Xeon).", "r²SCAN+rVV10 single point (66 atoms, 60 k-points): 55 s on 16 vCPUs (Intel Xeon).", "Together these used 27 vCPU-minutes."]}}